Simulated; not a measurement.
{"formula": "LaIn5Al", "space_group": "P4/mmm", "property": "Bader charges", "method": {"name": "r²SCAN, with Bader's analysis of the density", "program": "our DFT code", "known_error": "In our tests on over 100 crystals, our DFT code's and VASP's mean charges of an element differed by 0.01 e in the median, and by about 0.3 e at most, in perchlorates, where our DFT code's match a calculation with all the electrons."}, "notes": ["Sites are numbered by element in the order of the structure's list, and are given only where an element's atoms differ by 0.05 e or more.", "A Bader charge is not an oxidation state: in a salt it's usually smaller, and in an alloy it also counts how the atoms share the space.", "Our own script averages the atoms' charges, and gives any maximum of the density on a bond between two like atoms of a non-metal or metalloid to those atoms.", "Electrons between the atoms, as in an electride, count as an atom's unless the density has a maximum there."], "values": {"mean_charges_e": {"La": 1.29, "In": -0.36, "Al": 0.49}, "charges_of_unlike_sites_e": {"In1": -0.31, "In2": -0.37}, "mean_basin_volumes_Å3": {"La": 23.7, "In": 28.8, "Al": 16.4}}, "structure": {"cell": {"a": 4.933, "c": 7.573}, "sites": [["La", "1a", 0, 0, 0], ["In", "1c", 0.5, 0.5, 0], ["In", "4i", 0, 0.5, 0.2984], ["Al", "1b", 0, 0, 0.5]], "relaxed_in": "r²SCAN", "starting_structure": "a calculated one from the Alexandria database"}, "ground_state": {"method": "r²SCAN", "program": "our DFT code", "energy_above_hull_meV_per_atom": 54, "magnetic_order": "none"}, "run_times": {"this_property": ["Our DFT code, r²SCAN single point with Bader charges (7 atoms, 490 k-points): 15 s on 4 vCPUs (AMD EPYC)."]}}